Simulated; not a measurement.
{"formula": "MgPd9Ga2", "space_group": "P4/mmm", "property": "Bader charges", "method": {"name": "r²SCAN, with Bader's analysis of the density", "program": "our DFT code", "known_error": "In our tests on over 100 crystals, our DFT code's and VASP's mean charges of an element differed by 0.01 e in the median, and by about 0.3 e at most, in perchlorates, where our DFT code's match a calculation with all the electrons."}, "notes": ["Sites are numbered by element in the order of the structure's list, and are given only where an element's atoms differ by 0.05 e or more.", "A Bader charge is not an oxidation state: in a salt it's usually smaller, and in an alloy it also counts how the atoms share the space.", "Our own script averages the atoms' charges, and gives any maximum of the density on a bond between two like atoms of a non-metal or metalloid to those atoms.", "Electrons between the atoms, as in an electride, count as an atom's unless the density has a maximum there."], "structure": {"cell": {"a": 3.909, "c": 11.646}, "sites": [["Mg", "1a", 0, 0, 0], ["Pd", "1c", 0.5, 0.5, 0], ["Pd", "2e", 0, 0.5, 0.5], ["Pd", "2h", 0.5, 0.5, 0.3354], ["Pd", "4i", 0, 0.5, 0.1718], ["Ga", "2g", 0, 0, 0.335]], "relaxed_in": "r²SCAN", "starting_structure": "a calculated one from the Alexandria database"}, "values": {"mean_charges_e": {"Mg": 1.62, "Pd": -0.33, "Ga": 0.7}, "charges_of_unlike_sites_e": {"Pd1": -0.57, "Pd2": -0.23, "Pd3": -0.22, "Pd4": -0.39}, "mean_basin_volumes_Å3": {"Mg": 5.4, "Pd": 16.5, "Ga": 11.9}}, "ground_state": {"method": "r²SCAN", "program": "our DFT code", "energy_above_hull_meV_per_atom": 47, "magnetic_order": "none"}, "run_times": {"this_property": ["Our DFT code, r²SCAN single point with Bader charges (12 atoms, 486 k-points): 50 s on 4 vCPUs (Intel Xeon)."]}}